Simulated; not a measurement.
{"formula": "BaAl4S7", "space_group": "Pmn2_1", "property": "dielectric response", "method": {"name": "r²SCAN perturbation theory, at 0 K", "program": "dft", "known_error": "In our tests against measurements, in r²SCAN, electronic permittivities of main-group and closed-shell compounds were typically 4% too high (65 crystals), and static ones under 20 were 4% off (85, mostly measured at room temperature)."}, "notes": ["The indices and the reflectance, at normal incidence, hold well below the gap and above the vibrations, and the polarisability is by Clausius and Mossotti's relation. A single permittivity is a mean over directions, and the single index and the reflectance follow from the mean electronic permittivity. The principal indices are listed lowest first, and the birefringence is their spread.", "Tensors have x along a and y in the plane of a and b, and a Born tensor is that of the atom at its site's listed position, with a row for each direction of the field. An element's sites are numbered in the structure's order.", "The listed frequencies are harmonic, at Γ and transverse, with each degenerate set given once. Stability away from Γ wasn't calculated.", "The static permittivity is for a cell that keeps its shape, so it leaves out any part from a piezoelectric strain.", "The remaining notes are on the crystal's structure and ground state.", "The gap in r²SCAN is typically 20 to 30% too narrow, by our tests."], "values": {"static_permittivity": 12.8, "electronic_permittivity": 4.55, "ionic_permittivity": 8.25, "refractive_index": 2.13, "principal_refractive_indices": [2.129, 2.134, 2.134], "birefringence": 0.005, "reflectance_below_the_gap": 0.131, "electronic_polarisability_Å3_per_formula_unit": 35.7, "static_permittivity_tensor": [[12.5, 0, 0], [0, 11.4, 0], [0, 0, 14.5]], "electronic_permittivity_tensor": [[4.55, 0, 0], [0, 4.53, 0], [0, 0, 4.55]], "born_charges_e": [{"site": "Ba", "mean": 2.95, "tensor": [[2.95, 0, 0], [0, 2.9, 0], [0, -0.03, 3.0]]}, {"site": "Al1", "mean": 2.55, "tensor": [[2.52, -0.37, -0.24], [0.12, 2.65, -0.18], [0.23, 0.08, 2.48]]}, {"site": "Al2", "mean": 2.53, "tensor": [[2.56, 0.08, -0.2], [-0.35, 2.37, 0.13], [0.37, -0.1, 2.66]]}, {"site": "S1", "mean": -1.89, "tensor": [[-2.49, 0, 0], [0, -1.55, -0.22], [0, -0.3, -1.65]]}, {"site": "S2", "mean": -1.87, "tensor": [[-1.81, 0.39, 0.17], [0.47, -2.28, 0.14], [0.05, 0.15, -1.54]]}, {"site": "S3", "mean": -1.86, "tensor": [[-1.9, -0.17, 0.43], [-0.23, -1.57, 0.28], [0.41, 0.21, -2.1]]}, {"site": "S4", "mean": -1.87, "tensor": [[-1.61, -0.43, 0.31], [-0.35, -1.84, -0.21], [0.39, -0.17, -2.17]]}], "infrared_active_frequencies_cm-1": [37, 41, 45, 49, 56, 71, 93, 98, 111, 113, 119, 122, 137, 147, 155, 160, 164, 170, 173, 183, 195, 198, 200, 212, 212, 217, 228, 236, 264, 319, 320, 347, 351, 352, 392, 398, 399, 416, 417, 420, 424, 432, 439, 450, 453, 455, 472, 472, 475, 506, 514, 554], "permittivity_that_each_adds": [0.09, 0.87, 1.5, 1.46, 1.38, 0.53, 0.0, 0.0, 0.0, 0.06, 0.03, 0.03, 0.14, 0.01, 0.0, 0.0, 0.15, 0.06, 0.06, 0.01, 0.11, 0.07, 0.07, 0.05, 0.03, 0.0, 0.0, 0.0, 0.0, 0.0, 0.0, 0.0, 0.06, 0.01, 0.26, 0.02, 0.01, 0.08, 0.02, 0.11, 0.25, 0.07, 0.0, 0.09, 0.15, 0.0, 0.1, 0.0, 0.13, 0.0, 0.14, 0.0], "other_optical_frequencies_cm-1": [52, 60, 98, 103, 135, 154, 178, 197, 228, 256, 356, 392, 413, 428, 451, 493, 497], "highest_polar_longitudinal_frequency_cm-1": 554}, "structure": {"cell": {"a": 14.908, "b": 6.253, "c": 5.924}, "sites": [["Ba", "2a", 0, 0.1566, 0], ["Al", "4b", 0.1194, 0.6711, 0.4009], ["Al", "4b", 0.2479, 0.1848, 0.4179], ["S", "2a", 0, 0.856, 0.5152], ["S", "4b", 0.1168, 0.3283, 0.5058], ["S", "4b", 0.1193, 0.6939, 0.0232], ["S", "4b", 0.2511, 0.1672, 0.0286]], "relaxed_in": "r²SCAN", "starting_structure": "a measured one from the Crystallography Open Database"}, "ground_state": {"method": "r²SCAN", "program": "dft", "energy_above_hull_meV_per_atom": 0, "magnetic_order": "none"}, "notes_on_the_results": {"notes": ["Of the 8.25 that the ions add to the mean permittivity, 1.50 comes from the vibration at 45 cm⁻¹ (kinetic energy 43% Ba, 38% S and 19% Al), 1.46 from that at 49 cm⁻¹ (77% Ba and 16% S) and 1.38 from that at 56 cm⁻¹ (67% Ba, 21% S and 11% Al). The lowest vibration that adds 0.1 or more is at 41 cm⁻¹ (88% Ba), and adds 0.87. The polar vibrations' mean frequency, weighted by what each adds and taken over inverse squares, is 58 cm⁻¹.", "The lowest optical vibration's kinetic energy is 98% Ba, and the highest one's 63% Al and 37% S."]}, "run_times": {"this_property": ["r²SCAN DFPT Γ-point phonons, permittivity and Born charges with their ground state (24 atoms, 18 k-points, 18-point k-mesh for the density and further k-points of its own for the field's response): 72 s on 16 vCPUs (AMD EPYC).", "r²SCAN DFPT Γ-point phonons with their ground state (24 atoms, 72 k-points): 2.1 min on 16 vCPUs (AMD EPYC).", "Together these used 52 vCPU-minutes."]}}